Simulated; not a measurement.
{"series": "A free film of a compound in the phase monoclinic (P2₁/c) with (010) faces, 6 layers of cations thick, at its crystal's own lattice, bare", "what_changes": "the compound", "about": "These values are gathered from the members' own records, and the series may have further members that aren't given here. A pair of members is compared in the methods that have both. The methods disagree on it if two put it in opposite orders, each by more than any stated margin, and it's otherwise too close to tell if one is within that margin. Signs are counted likewise. A percentage is null where the mean size is within the margin. Agreement between methods doesn't show that they're right.", "quantities": [{"quantity": "the mean surface energy of its two faces, in J/m²", "methods_and_checks": ["Single points, in VASP unless another code is named, on r²SCAN+rVV10 structures that the learned potential PET-MAD searched, at 0 K with static nuclei. One-shot HSE06 is HSE06's energy and levels on r²SCAN+rVV10's orbitals, without self-consistency. r²SCAN+rVV10's bare surface energies, as means over Wulff shapes, against 17 measured on oxides, nearly all by calorimetry on powders: 28% off on average (our mark is 25%), and 7 are too large in size; the changes between them are 79% off (mark 50%), and 37 of 49 go the right way. This missed our marks. The measurements disagree too: monoclinic ZrO2 has 3.45 J/m² by its heat of solution (Radha et al., 2009), and 1.93 by that of adsorbing water (Drazin and Castro, 2015). r²SCAN+rVV10's shifts of the outer atoms, against 18 from diffraction on TiO2, Al2O3, MgO and ZnO: 64% off on average (our mark is 40%), and 12 are too large in size; 16 of 18 have the right sign. This missed our marks. A search with twice the effort, from another seed, found a lower form, by over 0.02 J/m², in 0 of 40 bare films that keep their phase. The largest gain was 0.00 J/m², or 0% of their mean surface energy. The records give the forms so found, but a film with no such start may have missed as much."], "members": [{"member": "HfO2", "r²SCAN+rVV10": 1.796, "r²SCAN": 1.563, "PBEsol": 1.478, "LDA": 1.733, "one-shot HSE06": 1.433, "HSE06": 1.431}, {"member": "ZrO2", "r²SCAN+rVV10": 1.602, "r²SCAN": 1.388, "PBEsol": 1.331, "LDA": 1.58, "one-shot HSE06": 1.295, "HSE06": 1.296}, {"member": "Hf0.5Zr0.5O2", "r²SCAN+rVV10": 1.688, "r²SCAN": 1.465, "PBEsol": 1.396, "LDA": 1.647, "one-shot HSE06": 1.356, "HSE06": 1.355}], "agreement": {"margin": 0.02, "all methods": {"on_each_member's_sign": {"agree": 3, "disagree": 0}, "on_each_pair's_order": {"agree": 3, "disagree": 0}}, "r²SCAN against r²SCAN+rVV10": {"on_each_member's_sign": {"agree": 3, "disagree": 0}, "on_each_pair's_order": {"agree": 3, "disagree": 0}, "mean_difference": -0.223, "mean_absolute_difference_as_percent_of_the_mean_size": 13.2, "mean_absolute_difference_in_changes_between_members_as_percent_of_their_mean_size": 9.8}, "PBEsol against r²SCAN+rVV10": {"on_each_member's_sign": {"agree": 3, "disagree": 0}, "on_each_pair's_order": {"agree": 3, "disagree": 0}, "mean_difference": -0.294, "mean_absolute_difference_as_percent_of_the_mean_size": 17.3, "mean_absolute_difference_in_changes_between_members_as_percent_of_their_mean_size": 24.2}, "LDA against r²SCAN+rVV10": {"on_each_member's_sign": {"agree": 3, "disagree": 0}, "on_each_pair's_order": {"agree": 3, "disagree": 0}, "mean_difference": -0.042, "mean_absolute_difference_as_percent_of_the_mean_size": 2.5, "mean_absolute_difference_in_changes_between_members_as_percent_of_their_mean_size": 21.1}, "one-shot HSE06 against r²SCAN+rVV10": {"on_each_member's_sign": {"agree": 3, "disagree": 0}, "on_each_pair's_order": {"agree": 3, "disagree": 0}, "mean_difference": -0.334, "mean_absolute_difference_as_percent_of_the_mean_size": 19.7, "mean_absolute_difference_in_changes_between_members_as_percent_of_their_mean_size": 28.9}, "HSE06 against r²SCAN+rVV10": {"on_each_member's_sign": {"agree": 3, "disagree": 0}, "on_each_pair's_order": {"agree": 3, "disagree": 0}, "mean_difference": -0.335, "mean_absolute_difference_as_percent_of_the_mean_size": 19.7, "mean_absolute_difference_in_changes_between_members_as_percent_of_their_mean_size": 30.4}}}, {"quantity": "the film's energy over the compound's usual crystal, in meV per cation", "methods_and_checks": ["Single points, in VASP unless another code is named, on r²SCAN+rVV10 structures that the learned potential PET-MAD searched, at 0 K with static nuclei. One-shot HSE06 is HSE06's energy and levels on r²SCAN+rVV10's orbitals, without self-consistency. r²SCAN+rVV10's bare surface energies, as means over Wulff shapes, against 17 measured on oxides, nearly all by calorimetry on powders: 28% off on average (our mark is 25%), and 7 are too large in size; the changes between them are 79% off (mark 50%), and 37 of 49 go the right way. This missed our marks. The measurements disagree too: monoclinic ZrO2 has 3.45 J/m² by its heat of solution (Radha et al., 2009), and 1.93 by that of adsorbing water (Drazin and Castro, 2015). r²SCAN+rVV10's shifts of the outer atoms, against 18 from diffraction on TiO2, Al2O3, MgO and ZnO: 64% off on average (our mark is 40%), and 12 are too large in size; 16 of 18 have the right sign. This missed our marks. A search with twice the effort, from another seed, found a lower form, by over 0.02 J/m², in 0 of 40 bare films that keep their phase. The largest gain was 0.00 J/m², or 0% of their mean surface energy. The records give the forms so found, but a film with no such start may have missed as much."], "members": [{"member": "HfO2", "r²SCAN+rVV10": 492.2, "r²SCAN": 428.5, "PBEsol": 405.1, "LDA": 475.0, "one-shot HSE06": 392.7, "HSE06": 392.3}, {"member": "ZrO2", "r²SCAN+rVV10": 446.6, "r²SCAN": 386.9, "PBEsol": 371.0, "LDA": 440.5, "one-shot HSE06": 361.1, "HSE06": 361.4}, {"member": "Hf0.5Zr0.5O2", "r²SCAN+rVV10": 466.4, "r²SCAN": 404.7, "PBEsol": 385.7, "LDA": 455.2, "one-shot HSE06": 374.6, "HSE06": 374.4}], "agreement": {"margin": 3.0, "all methods": {"on_each_member's_sign": {"agree": 3, "disagree": 0}, "on_each_pair's_order": {"agree": 3, "disagree": 0}}, "r²SCAN against r²SCAN+rVV10": {"on_each_member's_sign": {"agree": 3, "disagree": 0}, "on_each_pair's_order": {"agree": 3, "disagree": 0}, "mean_difference": -61.7, "mean_absolute_difference_as_percent_of_the_mean_size": 13.2, "mean_absolute_difference_in_changes_between_members_as_percent_of_their_mean_size": 8.8}, "PBEsol against r²SCAN+rVV10": {"on_each_member's_sign": {"agree": 3, "disagree": 0}, "on_each_pair's_order": {"agree": 3, "disagree": 0}, "mean_difference": -81.1, "mean_absolute_difference_as_percent_of_the_mean_size": 17.3, "mean_absolute_difference_in_changes_between_members_as_percent_of_their_mean_size": 25.2}, "LDA against r²SCAN+rVV10": {"on_each_member's_sign": {"agree": 3, "disagree": 0}, "on_each_pair's_order": {"agree": 3, "disagree": 0}, "mean_difference": -11.5, "mean_absolute_difference_as_percent_of_the_mean_size": 2.5, "mean_absolute_difference_in_changes_between_members_as_percent_of_their_mean_size": 24.3}, "one-shot HSE06 against r²SCAN+rVV10": {"on_each_member's_sign": {"agree": 3, "disagree": 0}, "on_each_pair's_order": {"agree": 3, "disagree": 0}, "mean_difference": -92.3, "mean_absolute_difference_as_percent_of_the_mean_size": 19.7, "mean_absolute_difference_in_changes_between_members_as_percent_of_their_mean_size": 30.7}, "HSE06 against r²SCAN+rVV10": {"on_each_member's_sign": {"agree": 3, "disagree": 0}, "on_each_pair's_order": {"agree": 3, "disagree": 0}, "mean_difference": -92.4, "mean_absolute_difference_as_percent_of_the_mean_size": 19.7, "mean_absolute_difference_in_changes_between_members_as_percent_of_their_mean_size": 32.2}}}, {"quantity": "the film's gap, in eV", "methods_and_checks": ["Single points, in VASP unless another code is named, on r²SCAN+rVV10 structures that the learned potential PET-MAD searched, at 0 K with static nuclei. One-shot HSE06 is HSE06's energy and levels on r²SCAN+rVV10's orbitals, without self-consistency. The crystals' ionisation energies in HSE06, one-shot or self-consistent, against 9 from photoemission on oxides and GaN: 7% off on average (our mark is 10%), and 3 are too large in size; the changes between them are 71% off (mark 50%), and 24 of 27 go the right way. This missed our marks. A search with twice the effort, from another seed, found a lower form, by over 0.02 J/m², in 0 of 40 bare films that keep their phase. The largest gain was 0.00 J/m², or 0% of their mean surface energy. The records give the forms so found, but a film with no such start may have missed as much. One-shot gaps are wider than self-consistent ones by 10% in TiO2, 32% in CeO2, and within 5% of them in our other compounds that had both."], "members": [{"member": "HfO2", "r²SCAN+rVV10": 4.39, "one-shot HSE06": 5.64, "HSE06": 5.54}, {"member": "ZrO2", "r²SCAN+rVV10": 4.01, "one-shot HSE06": 5.22, "HSE06": 5.13}, {"member": "Hf0.5Zr0.5O2", "r²SCAN+rVV10": 4.12, "one-shot HSE06": 5.33, "HSE06": 5.24}], "agreement": {"margin": 0.05, "all methods": {"on_each_member's_sign": {"agree": 3, "disagree": 0}, "on_each_pair's_order": {"agree": 3, "disagree": 0}}, "one-shot HSE06 against r²SCAN+rVV10": {"on_each_member's_sign": {"agree": 3, "disagree": 0}, "on_each_pair's_order": {"agree": 3, "disagree": 0}, "mean_difference": 1.22, "mean_absolute_difference_as_percent_of_the_mean_size": 29.3, "mean_absolute_difference_in_changes_between_members_as_percent_of_their_mean_size": 10.5}, "HSE06 against r²SCAN+rVV10": {"on_each_member's_sign": {"agree": 3, "disagree": 0}, "on_each_pair's_order": {"agree": 3, "disagree": 0}, "mean_difference": 1.13, "mean_absolute_difference_as_percent_of_the_mean_size": 27.1, "mean_absolute_difference_in_changes_between_members_as_percent_of_their_mean_size": 7.9}}}, {"quantity": "the crystal's ionisation energy through the film's faces, as their mean, in eV", "methods_and_checks": ["Single points, in VASP unless another code is named, on r²SCAN+rVV10 structures that the learned potential PET-MAD searched, at 0 K with static nuclei. One-shot HSE06 is HSE06's energy and levels on r²SCAN+rVV10's orbitals, without self-consistency. The crystals' ionisation energies in HSE06, one-shot or self-consistent, against 9 from photoemission on oxides and GaN: 7% off on average (our mark is 10%), and 3 are too large in size; the changes between them are 71% off (mark 50%), and 24 of 27 go the right way. This missed our marks. A search with twice the effort, from another seed, found a lower form, by over 0.02 J/m², in 0 of 40 bare films that keep their phase. The largest gain was 0.00 J/m², or 0% of their mean surface energy. The records give the forms so found, but a film with no such start may have missed as much. One-shot gaps are wider than self-consistent ones by 10% in TiO2, 32% in CeO2, and within 5% of them in our other compounds that had both."], "members": [{"member": "HfO2", "r²SCAN+rVV10": 8.27, "one-shot HSE06": 9.0, "HSE06": 9.02}, {"member": "ZrO2", "r²SCAN+rVV10": 8.08, "one-shot HSE06": 8.81, "HSE06": 8.83}, {"member": "Hf0.5Zr0.5O2", "r²SCAN+rVV10": 8.16, "one-shot HSE06": 8.89, "HSE06": 8.91}], "agreement": {"margin": 0.05, "all methods": {"on_each_member's_sign": {"agree": 3, "disagree": 0}, "on_each_pair's_order": {"agree": 3, "disagree": 0}}, "one-shot HSE06 against r²SCAN+rVV10": {"on_each_member's_sign": {"agree": 3, "disagree": 0}, "on_each_pair's_order": {"agree": 3, "disagree": 0}, "mean_difference": 0.73, "mean_absolute_difference_as_percent_of_the_mean_size": 8.9, "mean_absolute_difference_in_changes_between_members_as_percent_of_their_mean_size": 0.0}, "HSE06 against r²SCAN+rVV10": {"on_each_member's_sign": {"agree": 3, "disagree": 0}, "on_each_pair's_order": {"agree": 3, "disagree": 0}, "mean_difference": 0.75, "mean_absolute_difference_as_percent_of_the_mean_size": 9.2, "mean_absolute_difference_in_changes_between_members_as_percent_of_their_mean_size": 0.0}}}, {"quantity": "the mean surface stress, in N/m", "methods_and_checks": ["Single points, in VASP unless another code is named, on r²SCAN+rVV10 structures that the learned potential PET-MAD searched, at 0 K with static nuclei. One-shot HSE06 is HSE06's energy and levels on r²SCAN+rVV10's orbitals, without self-consistency. It hasn't been checked against measurements. A search with twice the effort, from another seed, found a lower form, by over 0.02 J/m², in 0 of 40 bare films that keep their phase. The largest gain was 0.00 J/m², or 0% of their mean surface energy. The records give the forms so found, but a film with no such start may have missed as much."], "members": [{"member": "HfO2", "r²SCAN+rVV10": 3.08}, {"member": "ZrO2", "r²SCAN+rVV10": 2.73}, {"member": "Hf0.5Zr0.5O2", "r²SCAN+rVV10": 2.83}]}]}